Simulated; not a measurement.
{"step": "CH3NCH2* → CH3N* + CH2*", "face": "CoSi₂(111)", "about": "Part of a network of reactions for the thermal atomic layer deposition of CoSi2 on itself. The slab was cut from the crystal at rev-vdW-DF2's lattice (a = 5.349 Å), and is 10.7 Å thick, with its lowest 50% of atoms held and Si outermost. In rev-vdW-DF2 it had the lowest surface energy of 18 endings of 9 low-index faces that aren't polar, each in its smallest cell, at chemical potentials midway between those of the film's equilibria with its two neighbouring solids. In rev-vdW-DF2's tests of this slab with Cl, CO and an adatom, a finer k-mesh than the energies' moved an energy of adsorption by up to 0.02 eV (1.6%), a wider cell (where the site was the same) by 0.01 eV (1.2%), and more held layers by 0.09 eV (7.5%), where the percentages are of those energies' mean size.", "method": "Plane-wave PAW DFT in our DFT code. rev-vdW-DF2 made the structures and vibrations, from starts that learned potentials proposed, and r²SCAN+rVV10, optB88-vdW and RPBE are single points on those structures. optB88-vdW is close kin to rev-vdW-DF2, so their agreement shows little, and RPBE has no dispersion, so it binds large fragments too weakly. A star marks what is adsorbed. Each fragment is alone in its cell on a clean face, where a film that grows is crowded and rough. Energies are electronic, with no zero-point energy unless they say so. The slab is Co36Si72, with its lowest 54 atoms held, in a cell of 1.12 nm² by 27.5 Å, with a dipole correction. Its k-mesh is 2×2 shifted for structures and 3×3 shifted for energies, which are extrapolated from a Gaussian smearing of 0.2 eV. Each energy had a search for lower electronic states. rev-vdW-DF2's also tested for a magnet, and the other methods have spin only where it found one. Wavenumbers are with the slab held still, so by the reduced mass the stretch of a bond to one of its atoms is too low, by up to about half where that atom is much the lighter. Reactants and products are each at their lowest found, and apart, from runs that aren't among those timed here. Free molecules and solids were relaxed in rev-vdW-DF2 too, in cells and meshes of their own, and each method has one cutoff for them and the slab. Atoms count as bonded within 1.22 times the sum of their covalent radii plus 0.1 Å, and hollows of different stacking aren't told apart.", "search": "The learned potential PET-MAD began 18 scans and 40 guesses with the bonds half made, and refined the lowest, which it also tried at 24 other places. Another learned potential climbed from 32 copies of the lowest tops. DFT tried 2 of the lowest paths, and a lower one may exist. Moves between sites and conformers are taken to be faster than the step. One calculator jumped between all these structures, which is the likely cause of any warning on its trajectory's energy.", "known_errors": ["Against 15 barriers of small molecules on Ru, Rh, Ir and NiAl, derived from measurements (three are those of functionals that match molecular beams, one of them RPBE), the mean absolute error was 0.41 eV (46% of the mean size) in rev-vdW-DF2, 0.50 (55%) in r²SCAN+rVV10, 0.35 (39%) in optB88-vdW and 0.16 (18%) in RPBE. On average rev-vdW-DF2 put the 7 from the gas 0.56 eV (77%) too low, the 5 splittings on the surface 0.29 eV (31%) too low and the 3 recombinations 0.28 eV (22%) too high. In rev-vdW-DF2, 29 differences between them of over 0.2 eV (0.87 on average) were 58% off, and 86% had the right sign. So rev-vdW-DF2 missed our pass mark (0.2 eV and 25%, with differences under 50% off and 85% right in sign). RPBE met it. Trends between faces are barely tested. No measured case had a halogen, a precursor or a large ligand, or was on Mo or a silicide.", "A random 162 steps were searched again on PET-MAD alone, about three times as hard and from another seed. In rev-vdW-DF2 its top was over 0.1 eV lower (about 14% of a typical barrier) in 24, and that much higher in 11. Only 10 of the lower ones were converged saddles that lead to the products, and those were at most 0.5 eV lower.", "As a test of the program alone, VASP made r²SCAN+rVV10 single points on the same structures for 1099 steps of smaller fragments without spin. Its barriers differed from our DFT code's by a mean 0.004 eV (0.6% of their mean size), and by at most 0.03."], "outcome": "The top is a saddle that was converged on DFT's forces, with a negative curvature along its mode. DFT relaxations from its two sides gave the structures before and after it. Those could stop at 0.05 eV/Å, so either may be a shelf and no true minimum.", "top_above_the_reactants_eV": {"rev-vdW-DF2": 1.02, "r²SCAN+rVV10": 1.01, "optB88-vdW": 1.02, "RPBE": 1.03, "range": "0.02 eV, 2% of their mean size (0.01 eV without RPBE)"}, "top_above_the_free_molecule_eV": {"rev-vdW-DF2": -0.48, "r²SCAN+rVV10": -0.76, "optB88-vdW": -0.45, "RPBE": 0.49, "range": "1.25 eV, 229% of their mean size (0.31 eV without RPBE)", "signs": "differ, but only by RPBE's"}, "reaction_energy_eV": {"rev-vdW-DF2": 0.27, "r²SCAN+rVV10": 0.24, "optB88-vdW": 0.26, "RPBE": 0.16, "range": "0.11 eV, 47% of their mean size (0.03 eV without RPBE)", "signs": "agree"}, "rates": {"about": "By transition-state theory, at kT/h over the highest in free energy of the top and the two sides, with no tunnelling, diffusion or count of equivalent paths. Where two fragments meet, a constant is per site, and is to be multiplied by both coverages. The adsorbate's atoms vibrate harmonically on a rigid slab, with imaginary modes and those under 50 cm⁻¹ raised to that, which understates the entropy of what is loosely bound.", "°C": [200, 300, 400], "forward": {"rev-vdW-DF2_zero_point_change_to_the_top_eV": -0.1, "rev-vdW-DF2_prefactor_over_the_top_at_300_°C_per_s": "1.5e+13", "log10_rate_constant_per_s": {"rev-vdW-DF2": [3.3, 5.1, 6.3], "r²SCAN+rVV10": [3.4, 5.2, 6.4], "optB88-vdW": [3.2, 5.0, 6.3], "RPBE": [3.2, 5.0, 6.3], "range": [0.2, 0.2, 0.1], "range_without_RPBE": [0.2, 0.2, 0.1]}}, "backward": {"rev-vdW-DF2_zero_point_change_to_the_top_eV": 0.0, "rev-vdW-DF2_prefactor_over_the_top_at_300_°C_per_s": "1.0e+12", "log10_rate_constant_per_s": {"rev-vdW-DF2": [4.1, 5.4, 6.4], "r²SCAN+rVV10": [3.8, 5.2, 6.2], "optB88-vdW": [3.9, 5.3, 6.3], "RPBE": [2.8, 4.4, 5.5], "range": [1.3, 1.0, 0.9], "range_without_RPBE": [0.3, 0.2, 0.2]}}, "from_the_gas": {"about": "Of an ideal gas that is trapped at every collision, and then either leaves or takes this step, on 15 sites a nm².", "collisions_per_site_and_s_at_10_Pa": [12000.0, 11000.0, 10000.0], "log10_chance_per_collision": {"rev-vdW-DF2": [-0.2, -0.8, -1.2], "r²SCAN+rVV10": [0.0, 0.0, -0.1], "optB88-vdW": [-0.4, -1.0, -1.5], "RPBE": [-10.2, -9.2, -8.5], "range": [10.2, 9.2, 8.4], "range_without_RPBE": [0.4, 1.0, 1.4]}}}, "in_rev-vdW-DF2": {"apart": {"CH3NCH2*": "C to 1 Si; N to 1 Co and 1 Si", "CH2*": "C to 1 Co and 1 Si", "CH3N*": "N to 1 Co and 1 Si"}, "along_the_path": {"before": {"eV_against_the_top_on_the_structures_mesh": -0.94, "parting_C1–N4_Å": 1.43, "bonded": "C to 1 Co and 1 Si; N to 1 Co and 1 Si"}, "top": {"eV_against_the_top_on_the_structures_mesh": 0.0, "parting_C1–N4_Å": 2.1, "bonded": "C to 1 Co and 1 Si; N to 1 Co and 1 Si"}, "after": {"eV_against_the_top_on_the_structures_mesh": -0.13, "parting_C1–N4_Å": 2.55, "bonded": "C to 1 Co and 1 Si; N to 1 Co and 1 Si"}}, "at_the_top": {"bonds_to_the_slab_Å": {"C1–Si(s)": [1.86], "C1–Co(s)": [2.12], "N4–Si(s)": [1.73], "N4–Co(s)": [1.96]}, "own_bonds_Å": {"C1–H2": 1.09, "C1–H3": 1.09, "N4–C5": 1.44, "C5–H6": 1.1, "C5–H7": 1.1, "C5–H8": 1.11}, "bader_charge_e": -1.56, "bader_charges_e": {"C1": -0.74, "H2": 0.05, "H3": 0.07, "N4": -1.34, "C5": 0.35, "H6": 0.02, "H7": 0.01, "H8": 0.02}, "work_function_eV": {"clean": 5.15, "with_it": 4.56}, "d_band_centre_of_the_bonded_atoms_when_clean_eV": -1.26, "largest_move_of_a_slab_atom_Å": 0.37, "wavenumbers_cm-1": "270i 144 149 208 220 282 354 446 601 693 841 919 1044 1084 1112 1325 1382 1406 1411 2801 2941 2984 2995 3086", "structure_Å": "C1 0.00 0.00 1.44; H2 0.30 0.84 2.08; H3 -0.33 -0.88 1.99; N4 -2.07 0.33 1.27; C5 -2.48 1.23 2.32; H6 -3.10 0.69 3.06; H7 -1.61 1.66 2.82; H8 -3.08 2.07 1.92; Co(s) -0.97 0.67 -0.32; Si(s) 1.06 -0.51 0.00; Si(s) -3.01 -0.56 0.11"}}, "notes": ["No barrier was sought between the gas and its adsorbed state."], "run_times": ["a search for a fragment's poses with the learned potential PET-MAD (116 atoms): 815 s on 16 vCPUs (AMD EPYC).", "a search for a step's saddles with the learned potential PET-MAD (116 atoms): 622 s on 16 vCPUs (AMD EPYC).", "rev-vdW-DF2 search for a saddle and its ends in our DFT code, with the learned potential PET-MAD choosing the steps (116 atoms): 751 s on 16 vCPUs (AMD EPYC).", "rev-vdW-DF2 relaxation of a slab in our DFT code (108 atoms): 32 s on 16 vCPUs (AMD EPYC).", "rev-vdW-DF2 single point on a slab in our DFT code, with a search for lower electronic states, 3 runs (108 to 116 atoms): 19 to 329 s each on 16 vCPUs (AMD EPYC).", "r²SCAN+rVV10 single point on a slab in our DFT code, with a search for lower electronic states, 2 runs (108 to 116 atoms): 115 to 217 s each on 16 vCPUs (AMD EPYC).", "optB88-vdW single point on a slab in our DFT code, with a search for lower electronic states, 2 runs (108 to 116 atoms): 45 to 83 s each on 16 vCPUs (AMD EPYC).", "RPBE single point on a slab in our DFT code, with a search for lower electronic states, 2 runs (108 to 116 atoms): 34 to 64 s each on 16 vCPUs (AMD EPYC).", "searches for saddles and their ends with a learned potential, and not DFT (116 atoms): 18 s on one shared H100.", "rev-vdW-DF2 force constants of an adsorbate by finite differences in our DFT code, 2 runs (116 atoms): 442 to 535 s each on 16 vCPUs (AMD EPYC)."]}